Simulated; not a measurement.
{"formula": "Ni2Ge", "space_group": "Pnma", "property": "core-level shift in X-ray photoemission", "of": {"line": "Ni 2p", "reference": "NiAl, in space group 221"}, "method": {"name": "r²SCAN without spin–orbit coupling, with a core electron lifted to the Fermi level on one atom in a supercell of 48 atoms, and the valence electrons relaxed (ΔSCF). Our own script subtracts the reference crystal's result", "program": "VASP 6.6.1", "known_error": "In our tests on 43 lines of metals it missed the measured shifts by 0.3 eV on average, and Pd's and Pt's in intermetallics were about 0.6 too high."}, "notes": ["The sites of Ni are numbered as the structure lists them, and a value without a site is the mean over its atoms.", "A positive shift is a higher binding energy than the reference's. The initial-state part is from the level's depth in the ground state, and the screening part is positive where the hole is screened less well than in the reference. Satellites, vibrations and surfaces are left out.", "The level's depth is from the crystal's own cell, and the screening part from two runs of the supercell with the same settings, with the hole and without. There the hole's atom is a species of its own, and the others may have softer PAW files.", "The reference was calculated at its measured structure."], "structure": {"cell": {"a": 5.096, "b": 3.788, "c": 7.183}, "sites": [["Ni", "4c", 0.0437, 0.25, 0.2072], ["Ni", "4c", 0.171, 0.25, 0.5604], ["Ge", "4c", 0.2124, 0.25, 0.8867]], "relaxed_in": "r²SCAN", "starting_structure": "a calculated one from the Materials Project"}, "values": {"binding_energy_from_the_fermi_level_eV": 852.61, "binding_energy_shift_eV": -0.19, "initial_state_part_eV": -0.07, "screening_part_eV": -0.12, "binding_energy_from_the_fermi_level_by_site_eV": {"Ni1": 852.52, "Ni2": 852.7}, "binding_energy_shift_by_site_eV": {"Ni1": -0.28, "Ni2": -0.1}, "initial_state_part_by_site_eV": {"Ni1": -0.15, "Ni2": 0.01}, "screening_part_by_site_eV": {"Ni1": -0.14, "Ni2": -0.11}, "counted_from": "the Fermi level", "reference_counted_from": "the Fermi level"}, "ground_state": {"method": "r²SCAN", "program": "our DFT code", "energy_above_hull_meV_per_atom": 3, "magnetic_order": "none"}, "run_times": {"this_property": ["VASP, r²SCAN ground state with its core levels, 2 runs: 33 s (2 atoms, 8,788 k-points) and 7.2 min (12 atoms, 630 k-points) on 16 vCPUs (Intel Xeon).", "VASP, r²SCAN ΔSCF core-level binding energy from a ground state and a core-hole run, 3 runs: from 3.7 min (32 atoms, 4×4×4 k-mesh) to 49 min (48 atoms, 45 k-points) on 16 vCPUs (AMD EPYC), summing to 72 min.", "Together these used 21 vCPU-hours.", "Its runs, timed or not, include those on its reference."]}}